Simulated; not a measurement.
{"material": "amorphous Al₀.₆In₀.₄O₁.₂₉N₀.₁₄ on 4H-SiC", "family": "amorphous insulators on GaN and silicon carbide", "design": {"channel": "4H-SiC", "host": "Al", "guest": "In", "share": 0.4, "nitrogen": 0.1}, "what": "one periodic stack of amorphous Al₀.₆In₀.₄O₁.₂₉N₀.₁₄ and 4H-SiC(0001), with two interfaces", "formula": "Al29In19C120H24N8O72Si120", "method": "Quenched from the melt with the learned potential PET-MAD, and partly relaxed in r²SCAN with the channel's inner planes held. The barriers use this stack's line-up, HSE06 edges for the channel, and dielectric-dependent PBE0 edges for the vibrating glass. The channel is two mirrored halves, whose backs are capped with hydrogen and face each other across a gap.", "check_against_measurements": {"summary": "Barriers for holes were compared with 18 photoemission values from three groups, mostly of simple oxides on GaN. A change of insulator within one group's values was 0.63 eV off, against 1.03 eV for predicting no change, but among the metal oxides alone it was hardly better than predicting no change. Barriers for electrons failed the same check (1.6 eV off, no better than no change), and oxynitrides, the interface's own dipole and the other properties are unchecked.", "properties": {"barrier for holes": {"bar": "missed, with an error in a change of 0.63 eV, where 0.5 was allowed and predicting no change gives 1.03", "least_change_taken_as_resolved": "0.65 eV"}}, "failed": {"barrier for electrons": "an error in a change of 1.63 eV, against a bar of 0.50 and 1.60 for predicting no change"}}, "known_limit": "Against 12 measured cases on GaN and SiC, ten of this method's conduction edges were within about 0.8 eV, as often high as low. MgO's was about 3 eV too low, and that of an oxide of Al and Ti 1.5 eV too high. So a change in the barrier for electrons between insulators was no better than predicting none.", "caveats": ["By our own rule, a cell is partly crystallised if its cations' strongest Bragg peak is over half a perfect crystal's. Glassy ones have 0.15 to 0.4 of it, and some lie between.", "The hybrid's gaps of these glasses can miss those of real films by about 2 eV either way. Silica's is 9.9 eV against a measured 8.9 (Afanas'ev and Stesmans, 2000), and MgO's barriers on GaN are 2.3 eV for holes and 0.1 for electrons, against a measured 1.2 and 2.8 (Supardan and colleagues, 2019)."], "against_photoemission": "This very pair wasn't compared. In the check's Al₂O₃ on 4H-SiC, the insulator's conduction edge over the channel's valence edge is 0.82 eV below one group's measured value, and the barrier for holes is 0.71 eV above one group's measured value. Nitrogen moves the valence edge, and this design may miss by another amount.", "quench_ps": 13.8, "partly_crystallised": false, "strongest_bragg_peak_of_the_cations": 0.219, "barriers_ev": {"electrons": -0.799, "holes": 1.566}, "r2scan_gap_at_one_k_point_ev": 1.452, "largest_force_left_ev_angstrom": 0.043, "structure_from_learned_potential": {"lattice_angstrom": [[9.228, 5.328, 0.0], [-9.228, 5.328, 0.0], [0.0, 0.0, 45.818]], "sites_fractional": [["Si", 0.0015, 0.502, 0.5996], ["Si", 0.168, 0.837, 0.5986], ["Si", 0.996, 0.9984, 0.5985], ["Si", 0.1693, 0.3379, 0.5983], ["Si", 0.3367, 0.6712, 0.5985], ["Si", 0.335, 0.1647, 0.5986], ["Si", 0.5003, 0.5016, 0.5971], ["Si", 0.6659, 0.8375, 0.5992], ["Si", 0.499, 0.0006, 0.5985], ["Si", 0.6682, 0.337, 0.5967], ["Si", 0.8327, 0.6663, 0.5985], ["Si", 0.8342, 0.1661, 0.5986], ["C", 0.1685, 0.6695, 0.5853], ["C", 0.3346, 0.0004, 0.5842], ["C", 0.1675, 0.1676, 0.5854], ["C", 0.3346, 0.5038, 0.5845], ["C", 0.5008, 0.8362, 0.5845], ["C", 0.4992, 0.3337, 0.5841], ["C", 0.6659, 0.67, 0.5846], ["C", 0.8318, 0.0004, 0.5842], ["C", 0.6669, 0.1674, 0.5852], ["C", 0.8352, 0.5008, 0.5839], ["C", 0.0008, 0.8341, 0.5847], ["C", 0.0001, 0.3338, 0.5852], ["Si", 0.1667, 0.6672, 0.5437], ["Si", 0.3334, 0.9998, 0.5431], ["Si", 0.1667, 0.1667, 0.5437], ["Si", 0.3335, 0.5008, 0.5432], ["Si", 0.5001, 0.8338, 0.5433], ["Si", 0.4996, 0.3333, 0.543], ["Si", 0.6667, 0.6678, 0.5435], ["Si", 0.8329, 0.9998, 0.5433], ["Si", 0.6667, 0.1666, 0.5434], ["Si", 0.834, 0.5003, 0.5432], ["Si", 0.0001, 0.8333, 0.5435], ["Si", 0.9997, 0.3332, 0.5437], ["C", 0.1667, 0.5, 0.5295], ["C", 0.3333, 0.8333, 0.5295], ["C", 0.1667, 1.0, 0.5295], ["C", 0.3333, 0.3333, 0.5295], ["C", 0.5, 0.6667, 0.5295], ["C", 0.5, 0.1667, 0.5295], ["C", 0.6667, 0.5, 0.5295], ["C", 0.8333, 0.8333, 0.5295], ["C", 0.6667, 1.0, 0.5295], ["C", 0.8333, 0.3333, 0.5295], ["C", 0.0, 0.6667, 0.5295], ["C", 0.0, 0.1667, 0.5295], ["Si", 0.1667, 0.5, 0.4882], ["Si", 0.3333, 0.8333, 0.4882], ["Si", 0.1667, 1.0, 0.4882], ["Si", 0.3333, 0.3333, 0.4882], ["Si", 0.5, 0.6667, 0.4882], ["Si", 0.5, 0.1667, 0.4882], ["Si", 0.6667, 0.5, 0.4882], ["Si", 0.8333, 0.8333, 0.4882], ["Si", 0.6667, 1.0, 0.4882], ["Si", 0.8333, 0.3333, 0.4882], ["Si", 0.0, 0.6667, 0.4882], ["Si", 0.0, 0.1667, 0.4882], ["C", 0.1667, 0.6667, 0.4744], ["C", 0.3333, 0.0, 0.4744], ["C", 0.1667, 0.1667, 0.4744], ["C", 0.3333, 0.5, 0.4744], ["C", 0.5, 0.8333, 0.4744], ["C", 0.5, 0.3333, 0.4744], ["C", 0.6667, 0.6667, 0.4744], ["C", 0.8333, 0.0, 0.4744], ["C", 0.6667, 0.1667, 0.4744], ["C", 0.8333, 0.5, 0.4744], ["C", 0.0, 0.8333, 0.4744], ["C", 0.0, 0.3333, 0.4744], ["Si", 0.1667, 0.6667, 0.4332], ["Si", 0.3333, 0.0, 0.4332], ["Si", 0.1667, 0.1667, 0.4332], ["Si", 0.3333, 0.5, 0.4332], ["Si", 0.5, 0.8333, 0.4332], ["Si", 0.5, 0.3333, 0.4332], ["Si", 0.6667, 0.6667, 0.4332], ["Si", 0.8333, 0.0, 0.4332], ["Si", 0.6667, 0.1667, 0.4332], ["Si", 0.8333, 0.5, 0.4332], ["Si", 0.0, 0.8333, 0.4332], ["Si", 0.0, 0.3333, 0.4332], ["C", 1.0, 0.5, 0.4196], ["C", 0.1667, 0.8333, 0.4196], ["C", 0.0, 0.0, 0.4196], ["C", 0.1667, 0.3333, 0.4196], ["C", 0.3333, 0.6667, 0.4196], ["C", 0.3333, 0.1667, 0.4196], ["C", 0.5, 0.5, 0.4196], ["C", 0.6667, 0.8333, 0.4196], ["C", 0.5, 1.0, 0.4196], ["C", 0.6667, 0.3333, 0.4196], ["C", 0.8333, 0.6667, 0.4196], ["C", 0.8333, 0.1667, 0.4196], ["Si", 1.0, 0.5, 0.3783], ["Si", 0.1667, 0.8333, 0.3783], ["Si", 0.0, 0.0, 0.3783], ["Si", 0.1667, 0.3333, 0.3783], ["Si", 0.3333, 0.6667, 0.3783], ["Si", 0.3333, 0.1667, 0.3783], ["Si", 0.5, 0.5, 0.3783], ["Si", 0.6667, 0.8333, 0.3783], ["Si", 0.5, 1.0, 0.3783], ["Si", 0.6667, 0.3333, 0.3783], ["Si", 0.8333, 0.6667, 0.3783], ["Si", 0.8333, 0.1667, 0.3783], ["C", 0.1667, 0.6667, 0.3645], ["C", 0.3333, 0.0, 0.3645], ["C", 0.1667, 0.1667, 0.3645], ["C", 0.3333, 0.5, 0.3645], ["C", 0.5, 0.8333, 0.3645], ["C", 0.5, 0.3333, 0.3645], ["C", 0.6667, 0.6667, 0.3645], ["C", 0.8333, 0.0, 0.3645], ["C", 0.6667, 0.1667, 0.3645], ["C", 0.8333, 0.5, 0.3645], ["C", 0.0, 0.8333, 0.3645], ["C", 0.0, 0.3333, 0.3645], ["H", 0.1667, 0.6667, 0.3412], ["H", 0.3333, 0.0, 0.3412], ["H", 0.1667, 0.1667, 0.3412], ["H", 0.3333, 0.5, 0.3412], ["H", 0.5, 0.8333, 0.3412], ["H", 0.5, 0.3333, 0.3412], ["H", 0.6667, 0.6667, 0.3412], ["H", 0.8333, 0.0, 0.3412], ["H", 0.6667, 0.1667, 0.3412], ["H", 0.8333, 0.5, 0.3412], ["H", 0.0, 0.8333, 0.3412], ["H", 0.0, 0.3333, 0.3412], ["Si", 0.9998, 0.5042, 0.0003], ["Si", 0.165, 0.8341, 0.9996], ["Si", 0.0046, 0.0053, 0.0016], ["Si", 0.1677, 0.3387, 0.9983], ["Si", 0.3375, 0.6714, 0.002], ["Si", 0.3324, 0.1665, 0.0011], ["Si", 0.5014, 0.5024, 0.0001], ["Si", 0.6709, 0.8397, 0.9985], ["Si", 0.4993, 0.9945, 0.9982], ["Si", 0.6615, 0.3312, 0.0002], ["Si", 0.8323, 0.6691, 0.9976], ["Si", 0.8366, 0.1708, 0.001], ["C", 0.1664, 0.6692, 0.0135], ["C", 0.3331, 0.9982, 0.0133], ["C", 0.1689, 0.1723, 0.0139], ["C", 0.3353, 0.5014, 0.0138], ["C", 0.5039, 0.836, 0.0144], ["C", 0.4987, 0.3347, 0.0141], ["C", 0.6681, 0.669, 0.0126], ["C", 0.8375, 0.0051, 0.0143], ["C", 0.6653, 0.1661, 0.0128], ["C", 0.8308, 0.5009, 0.0125], ["C", 0.9988, 0.8331, 0.0135], ["C", 0.0015, 0.3383, 0.0136], ["Si", 0.1664, 0.6674, 0.055], ["Si", 0.3332, 0.999, 0.0547], ["Si", 0.167, 0.1681, 0.055], ["Si", 0.3339, 0.4998, 0.0549], ["Si", 0.5013, 0.8343, 0.055], ["Si", 0.4997, 0.3338, 0.0552], ["Si", 0.6671, 0.6673, 0.0543], ["Si", 0.8339, 0.0008, 0.0551], ["Si", 0.6661, 0.1662, 0.0546], ["Si", 0.8326, 0.5003, 0.0545], ["Si", 0.9993, 0.8327, 0.0548], ["Si", 0.0005, 0.3341, 0.0549], ["C", 0.1667, 0.5, 0.0686], ["C", 0.3333, 0.8333, 0.0686], ["C", 0.1667, 1.0, 0.0686], ["C", 0.3333, 0.3333, 0.0686], ["C", 0.5, 0.6667, 0.0686], ["C", 0.5, 0.1667, 0.0686], ["C", 0.6667, 0.5, 0.0686], ["C", 0.8333, 0.8333, 0.0686], ["C", 0.6667, 1.0, 0.0686], ["C", 0.8333, 0.3333, 0.0686], ["C", 0.0, 0.6667, 0.0686], ["C", 0.0, 0.1667, 0.0686], ["Si", 0.1667, 0.5, 0.1099], ["Si", 0.3333, 0.8333, 0.1099], ["Si", 0.1667, 1.0, 0.1099], ["Si", 0.3333, 0.3333, 0.1099], ["Si", 0.5, 0.6667, 0.1099], ["Si", 0.5, 0.1667, 0.1099], ["Si", 0.6667, 0.5, 0.1099], ["Si", 0.8333, 0.8333, 0.1099], ["Si", 0.6667, 1.0, 0.1099], ["Si", 0.8333, 0.3333, 0.1099], ["Si", 0.0, 0.6667, 0.1099], ["Si", 0.0, 0.1667, 0.1099], ["C", 0.1667, 0.6667, 0.1237], ["C", 0.3333, 0.0, 0.1237], ["C", 0.1667, 0.1667, 0.1237], ["C", 0.3333, 0.5, 0.1237], ["C", 0.5, 0.8333, 0.1237], ["C", 0.5, 0.3333, 0.1237], ["C", 0.6667, 0.6667, 0.1237], ["C", 0.8333, 0.0, 0.1237], ["C", 0.6667, 0.1667, 0.1237], ["C", 0.8333, 0.5, 0.1237], ["C", 0.0, 0.8333, 0.1237], ["C", 0.0, 0.3333, 0.1237], ["Si", 0.1667, 0.6667, 0.1649], ["Si", 0.3333, 0.0, 0.1649], ["Si", 0.1667, 0.1667, 0.1649], ["Si", 0.3333, 0.5, 0.1649], ["Si", 0.5, 0.8333, 0.1649], ["Si", 0.5, 0.3333, 0.1649], ["Si", 0.6667, 0.6667, 0.1649], ["Si", 0.8333, 0.0, 0.1649], ["Si", 0.6667, 0.1667, 0.1649], ["Si", 0.8333, 0.5, 0.1649], ["Si", 0.0, 0.8333, 0.1649], ["Si", 0.0, 0.3333, 0.1649], ["C", 1.0, 0.5, 0.1785], ["C", 0.1667, 0.8333, 0.1785], ["C", 0.0, 0.0, 0.1785], ["C", 0.1667, 0.3333, 0.1785], ["C", 0.3333, 0.6667, 0.1785], ["C", 0.3333, 0.1667, 0.1785], ["C", 0.5, 0.5, 0.1785], ["C", 0.6667, 0.8333, 0.1785], ["C", 0.5, 1.0, 0.1785], ["C", 0.6667, 0.3333, 0.1785], ["C", 0.8333, 0.6667, 0.1785], ["C", 0.8333, 0.1667, 0.1785], ["Si", 1.0, 0.5, 0.2198], ["Si", 0.1667, 0.8333, 0.2198], ["Si", 0.0, 0.0, 0.2198], ["Si", 0.1667, 0.3333, 0.2198], ["Si", 0.3333, 0.6667, 0.2198], ["Si", 0.3333, 0.1667, 0.2198], ["Si", 0.5, 0.5, 0.2198], ["Si", 0.6667, 0.8333, 0.2198], ["Si", 0.5, 1.0, 0.2198], ["Si", 0.6667, 0.3333, 0.2198], ["Si", 0.8333, 0.6667, 0.2198], ["Si", 0.8333, 0.1667, 0.2198], ["C", 0.1667, 0.6667, 0.2336], ["C", 0.3333, 0.0, 0.2336], ["C", 0.1667, 0.1667, 0.2336], ["C", 0.3333, 0.5, 0.2336], ["C", 0.5, 0.8333, 0.2336], ["C", 0.5, 0.3333, 0.2336], ["C", 0.6667, 0.6667, 0.2336], ["C", 0.8333, 0.0, 0.2336], ["C", 0.6667, 0.1667, 0.2336], ["C", 0.8333, 0.5, 0.2336], ["C", 0.0, 0.8333, 0.2336], ["C", 0.0, 0.3333, 0.2336], ["H", 0.1667, 0.6667, 0.2569], ["H", 0.3333, 0.0, 0.2569], ["H", 0.1667, 0.1667, 0.2569], ["H", 0.3333, 0.5, 0.2569], ["H", 0.5, 0.8333, 0.2569], ["H", 0.5, 0.3333, 0.2569], ["H", 0.6667, 0.6667, 0.2569], ["H", 0.8333, 0.0, 0.2569], ["H", 0.6667, 0.1667, 0.2569], ["H", 0.8333, 0.5, 0.2569], ["H", 0.0, 0.8333, 0.2569], ["H", 0.0, 0.3333, 0.2569], ["Al", 0.9985, 0.6671, 0.9419], ["Al", 0.0639, 0.4748, 0.7675], ["O", 0.0505, 0.3499, 0.7398], ["O", 0.4303, 0.2829, 0.735], ["O", 0.8188, 0.989, 0.9179], ["O", 0.5006, 0.1613, 0.684], ["O", 0.2559, 0.3329, 0.7702], ["O", 0.7468, 0.5219, 0.7402], ["O", 0.0203, 0.9044, 0.9192], ["O", 0.6686, 0.1709, 0.7415], ["Al", 0.4978, 0.5116, 0.8208], ["Al", 0.0016, 0.3501, 0.947], ["O", 0.3287, 0.8139, 0.8087], ["In", 0.4101, 0.8218, 0.9264], ["O", 0.8176, 0.3442, 0.6907], ["O", 0.4614, 0.573, 0.7338], ["Al", 0.7064, 0.0338, 0.9427], ["O", 0.344, 0.6701, 0.9669], ["O", 0.6621, 0.3426, 0.6329], ["O", 0.6411, 0.5095, 0.8403], ["O", 0.616, 0.2946, 0.7946], ["Al", 0.1808, 0.007, 0.9436], ["O", 0.5568, 0.5254, 0.7846], ["N", 0.6625, 0.419, 0.9086], ["O", 0.1693, 0.492, 0.7993], ["O", 0.0232, 0.706, 0.6904], ["O", 0.5163, 0.8665, 0.7456], ["In", 0.6812, 0.1916, 0.6605], ["O", 0.2133, 0.0313, 0.6858], ["O", 0.6587, 0.8603, 0.6353], ["O", 0.2784, 0.3129, 0.6883], ["Al", 0.6612, 0.0145, 0.7258], ["O", 0.1066, 0.1029, 0.731], ["O", 0.3526, 0.8513, 0.6797], ["O", 0.7353, 0.8737, 0.8037], ["N", 0.8313, 0.6651, 0.9586], ["O", 0.5603, 0.8626, 0.8881], ["Al", 0.6116, 0.5023, 0.8791], ["O", 0.6294, 0.4916, 0.6862], ["N", 0.977, 0.9946, 0.6357], ["In", 0.9108, 0.058, 0.8264], ["In", 0.0146, 0.3744, 0.8682], ["O", 0.3396, 0.0627, 0.9199], ["O", 0.9631, 0.1325, 0.6844], ["O", 0.1978, 0.5332, 0.6888], ["O", 0.681, 0.096, 0.8057], ["In", 0.1186, 0.8344, 0.8151], ["O", 0.9444, 0.7093, 0.7824], ["O", 0.8843, 0.8164, 0.7326], ["Al", 0.6611, 0.4936, 0.944], ["O", 0.5055, 0.4947, 0.6334], ["O", 0.4285, 0.1315, 0.8563], ["O", 0.4948, 0.9981, 0.6353], ["Al", 0.8205, 0.9981, 0.6577], ["O", 0.414, 0.4282, 0.8778], ["In", 0.6132, 0.2128, 0.8356], ["In", 0.0043, 0.3403, 0.6959], ["O", 0.4994, 0.5003, 0.9624], ["In", 0.3491, 0.6887, 0.7219], ["Al", 0.308, 0.0159, 0.8817], ["Al", 0.1363, 0.7101, 0.8754], ["O", 0.0219, 0.0045, 0.9658], ["O", 0.3506, 0.6029, 0.9171], ["Al", 0.0343, 0.9576, 0.8817], ["O", 0.66, 0.6797, 0.8916], ["O", 0.0129, 0.5037, 0.6347], ["N", 0.168, 0.3607, 0.9611], ["Al", 0.6643, 0.4981, 0.6494], ["In", 0.4343, 0.6402, 0.8759], ["N", 0.0856, 0.2573, 0.8453], ["In", 0.9691, 0.8153, 0.66], ["In", 0.9714, 0.6698, 0.7339], ["O", 0.8494, 0.189, 0.9644], ["O", 0.3051, 0.8463, 0.8903], ["O", 0.4378, 0.6441, 0.8279], ["In", 0.1586, 0.1629, 0.6558], ["O", 0.8242, 0.1519, 0.6349], ["O", 0.6597, 0.9977, 0.6844], ["Al", 0.7571, 0.317, 0.9016], ["Al", 0.0835, 0.2191, 0.7547], ["O", 0.3286, 0.1515, 0.9657], ["O", 0.3356, 0.3427, 0.8238], ["In", 0.7511, 0.5134, 0.7886], ["Al", 0.246, 0.6362, 0.8253], ["Al", 0.929, 0.9908, 0.7133], ["O", 0.0518, 0.9803, 0.8059], ["O", 0.3535, 0.6831, 0.6349], ["Al", 0.5043, 0.8453, 0.6605], ["O", 0.0274, 0.638, 0.9065], ["N", 0.6958, 0.8664, 0.9625], ["Al", 0.2676, 0.2774, 0.8598], ["O", 0.3332, 0.1461, 0.6343], ["O", 0.8757, 0.9332, 0.8649], ["In", 0.8834, 0.8751, 0.7752], ["O", 0.9977, 0.5095, 0.9633], ["O", 0.7911, 0.3093, 0.8636], ["N", 0.8191, 0.6516, 0.6346], ["O", 0.6521, 0.1492, 0.9197], ["Al", 0.7253, 0.8675, 0.8888], ["O", 0.8841, 0.4055, 0.7782], ["O", 0.1764, 0.8491, 0.6351], ["O", 0.6352, 0.3283, 0.9641], ["Al", 0.3506, 0.0176, 0.664], ["Al", 0.2808, 0.1807, 0.7114], ["In", 0.3576, 0.5035, 0.6642], ["Al", 0.3403, 0.5173, 0.9492], ["Al", 0.7253, 0.231, 0.7774], ["O", 0.1221, 0.8742, 0.864], ["Al", 0.1743, 0.3255, 0.8068], ["O", 0.8229, 0.0229, 0.7383], ["O", 0.0016, 0.191, 0.7888], ["In", 0.6611, 0.6695, 0.7105], ["In", 0.1561, 0.6691, 0.6618], ["In", 0.6331, 0.3272, 0.7156], ["O", 0.199, 0.1215, 0.8813], ["Al", 0.5057, 0.1521, 0.941], ["O", 0.4995, 0.7042, 0.6843], ["O", 0.9378, 0.3448, 0.9119], ["N", 0.5104, 0.9973, 0.9607], ["O", 0.0822, 0.6505, 0.8363], ["Al", 0.8614, 0.8813, 0.9438], ["O", 0.2133, 0.5786, 0.8649], ["O", 0.1496, 0.8296, 0.9623], ["O", 0.8209, 0.863, 0.6844], ["Al", 0.4314, 0.4258, 0.7562], ["O", 0.1471, 0.6382, 0.7464], ["O", 0.1867, 0.3511, 0.634], ["In", 0.5388, 0.8703, 0.7942]]}, "structure_after_r2scan": {"lattice_angstrom": [[9.228, 5.328, 0.0], [-9.228, 5.328, 0.0], [0.0, 0.0, 45.818]], "sites_fractional": [["Si", 0.0006, 0.4995, 0.5994], ["Si", 0.1675, 0.8349, 0.5984], ["Si", 0.9946, 0.9959, 0.5984], ["Si", 0.1687, 0.3357, 0.5981], ["Si", 0.3359, 0.6687, 0.5983], ["Si", 0.3342, 0.1627, 0.5983], ["Si", 0.4997, 0.4994, 0.597], ["Si", 0.6646, 0.8351, 0.5988], ["Si", 0.4979, 0.9984, 0.5981], ["Si", 0.6674, 0.3348, 0.5967], ["Si", 0.8316, 0.6638, 0.5984], ["Si", 0.8335, 0.1641, 0.5985], ["C", 0.1679, 0.6675, 0.5853], ["C", 0.3338, 0.9986, 0.5841], ["C", 0.1664, 0.1656, 0.5854], ["C", 0.334, 0.5016, 0.5845], ["C", 0.4998, 0.8342, 0.5844], ["C", 0.4987, 0.3318, 0.5841], ["C", 0.6652, 0.6682, 0.5846], ["C", 0.831, 0.9986, 0.5841], ["C", 0.6663, 0.1657, 0.5853], ["C", 0.8346, 0.4988, 0.5839], ["C", 0.0, 0.8322, 0.5848], ["C", 0.9996, 0.3318, 0.5852], ["Si", 0.1667, 0.6669, 0.5436], ["Si", 0.3333, 0.9995, 0.5431], ["Si", 0.1665, 0.1663, 0.5437], ["Si", 0.3335, 0.5005, 0.5431], ["Si", 0.4999, 0.8334, 0.5432], ["Si", 0.4995, 0.333, 0.543], ["Si", 0.6665, 0.6674, 0.5434], ["Si", 0.8328, 0.9995, 0.5432], ["Si", 0.6667, 0.1664, 0.5434], ["Si", 0.8339, 0.4999, 0.5432], ["Si", 0.9999, 0.8329, 0.5435], ["Si", 0.9995, 0.3328, 0.5436], ["C", 0.1667, 0.5, 0.5295], ["C", 0.3333, 0.8333, 0.5295], ["C", 0.1667, 1.0, 0.5295], ["C", 0.3333, 0.3333, 0.5295], ["C", 0.5, 0.6667, 0.5295], ["C", 0.5, 0.1667, 0.5295], ["C", 0.6667, 0.5, 0.5295], ["C", 0.8333, 0.8333, 0.5295], ["C", 0.6667, 1.0, 0.5295], ["C", 0.8333, 0.3333, 0.5295], ["C", 0.0, 0.6667, 0.5295], ["C", 0.0, 0.1667, 0.5295], ["Si", 0.1667, 0.5, 0.4882], ["Si", 0.3333, 0.8333, 0.4882], ["Si", 0.1667, 1.0, 0.4882], ["Si", 0.3333, 0.3333, 0.4882], ["Si", 0.5, 0.6667, 0.4882], ["Si", 0.5, 0.1667, 0.4882], ["Si", 0.6667, 0.5, 0.4882], ["Si", 0.8333, 0.8333, 0.4882], ["Si", 0.6667, 1.0, 0.4882], ["Si", 0.8333, 0.3333, 0.4882], ["Si", 0.0, 0.6667, 0.4882], ["Si", 0.0, 0.1667, 0.4882], ["C", 0.1667, 0.6667, 0.4744], ["C", 0.3333, 0.0, 0.4744], ["C", 0.1667, 0.1667, 0.4744], ["C", 0.3333, 0.5, 0.4744], ["C", 0.5, 0.8333, 0.4744], ["C", 0.5, 0.3333, 0.4744], ["C", 0.6667, 0.6667, 0.4744], ["C", 0.8333, 0.0, 0.4744], ["C", 0.6667, 0.1667, 0.4744], ["C", 0.8333, 0.5, 0.4744], ["C", 0.0, 0.8333, 0.4744], ["C", 0.0, 0.3333, 0.4744], ["Si", 0.1667, 0.6667, 0.4332], ["Si", 0.3333, 0.0, 0.4332], ["Si", 0.1667, 0.1667, 0.4332], ["Si", 0.3333, 0.5, 0.4332], ["Si", 0.5, 0.8333, 0.4332], ["Si", 0.5, 0.3333, 0.4332], ["Si", 0.6667, 0.6667, 0.4332], ["Si", 0.8333, 0.0, 0.4332], ["Si", 0.6667, 0.1667, 0.4332], ["Si", 0.8333, 0.5, 0.4332], ["Si", 0.0, 0.8333, 0.4332], ["Si", 0.0, 0.3333, 0.4332], ["C", 1.0, 0.5, 0.4196], ["C", 0.1667, 0.8333, 0.4196], ["C", 0.0, 0.0, 0.4196], ["C", 0.1667, 0.3333, 0.4196], ["C", 0.3333, 0.6667, 0.4196], ["C", 0.3333, 0.1667, 0.4196], ["C", 0.5, 0.5, 0.4196], ["C", 0.6667, 0.8333, 0.4196], ["C", 0.5, 1.0, 0.4196], ["C", 0.6667, 0.3333, 0.4196], ["C", 0.8333, 0.6667, 0.4196], ["C", 0.8333, 0.1667, 0.4196], ["Si", 1.0, 0.5, 0.3783], ["Si", 0.1667, 0.8333, 0.3783], ["Si", 0.0, 0.0, 0.3783], ["Si", 0.1667, 0.3333, 0.3783], ["Si", 0.3333, 0.6667, 0.3783], ["Si", 0.3333, 0.1667, 0.3783], ["Si", 0.5, 0.5, 0.3783], ["Si", 0.6667, 0.8333, 0.3783], ["Si", 0.5, 1.0, 0.3783], ["Si", 0.6667, 0.3333, 0.3783], ["Si", 0.8333, 0.6667, 0.3783], ["Si", 0.8333, 0.1667, 0.3783], ["C", 0.1667, 0.6667, 0.3645], ["C", 0.3333, 0.0, 0.3645], ["C", 0.1667, 0.1667, 0.3645], ["C", 0.3333, 0.5, 0.3645], ["C", 0.5, 0.8333, 0.3645], ["C", 0.5, 0.3333, 0.3645], ["C", 0.6667, 0.6667, 0.3645], ["C", 0.8333, 0.0, 0.3645], ["C", 0.6667, 0.1667, 0.3645], ["C", 0.8333, 0.5, 0.3645], ["C", 0.0, 0.8333, 0.3645], ["C", 0.0, 0.3333, 0.3645], ["H", 0.1667, 0.6667, 0.3412], ["H", 0.3333, 0.0, 0.3412], ["H", 0.1667, 0.1667, 0.3412], ["H", 0.3333, 0.5, 0.3412], ["H", 0.5, 0.8333, 0.3412], ["H", 0.5, 0.3333, 0.3412], ["H", 0.6667, 0.6667, 0.3412], ["H", 0.8333, 0.0, 0.3412], ["H", 0.6667, 0.1667, 0.3412], ["H", 0.8333, 0.5, 0.3412], ["H", 0.0, 0.8333, 0.3412], ["H", 0.0, 0.3333, 0.3412], ["Si", 0.9986, 0.5018, 0.0004], ["Si", 0.1641, 0.832, 0.9998], ["Si", 0.0038, 0.0031, 0.0015], ["Si", 0.1665, 0.3361, 0.9983], ["Si", 0.3366, 0.6697, 0.0019], ["Si", 0.3316, 0.1643, 0.0008], ["Si", 0.5005, 0.5002, 0.0002], ["Si", 0.6698, 0.8373, 0.9984], ["Si", 0.4986, 0.9927, 0.9983], ["Si", 0.6606, 0.3289, 0.0003], ["Si", 0.831, 0.6665, 0.9976], ["Si", 0.8355, 0.1688, 0.001], ["C", 0.1657, 0.6673, 0.0134], ["C", 0.3326, 0.9967, 0.0132], ["C", 0.1683, 0.1702, 0.0138], ["C", 0.3342, 0.4996, 0.0137], ["C", 0.5026, 0.8339, 0.0143], ["C", 0.4978, 0.3327, 0.0139], ["C", 0.667, 0.6671, 0.0126], ["C", 0.8367, 0.0032, 0.0141], ["C", 0.6647, 0.1644, 0.0129], ["C", 0.8301, 0.4989, 0.0125], ["C", 0.998, 0.8314, 0.0134], ["C", 0.0005, 0.3362, 0.0136], ["Si", 0.1663, 0.6671, 0.055], ["Si", 0.3331, 0.9986, 0.0546], ["Si", 0.1669, 0.1678, 0.0549], ["Si", 0.3337, 0.4994, 0.0549], ["Si", 0.5011, 0.8339, 0.0549], ["Si", 0.4994, 0.3333, 0.0551], ["Si", 0.6669, 0.667, 0.0543], ["Si", 0.8338, 0.0005, 0.055], ["Si", 0.6659, 0.1658, 0.0546], ["Si", 0.8324, 0.4999, 0.0545], ["Si", 0.9991, 0.8323, 0.0548], ["Si", 0.0003, 0.3337, 0.0549], ["C", 0.1667, 0.5, 0.0686], ["C", 0.3333, 0.8333, 0.0686], ["C", 0.1667, 1.0, 0.0686], ["C", 0.3333, 0.3333, 0.0686], ["C", 0.5, 0.6667, 0.0686], ["C", 0.5, 0.1667, 0.0686], ["C", 0.6667, 0.5, 0.0686], ["C", 0.8333, 0.8333, 0.0686], ["C", 0.6667, 1.0, 0.0686], ["C", 0.8333, 0.3333, 0.0686], ["C", 0.0, 0.6667, 0.0686], ["C", 0.0, 0.1667, 0.0686], ["Si", 0.1667, 0.5, 0.1099], ["Si", 0.3333, 0.8333, 0.1099], ["Si", 0.1667, 1.0, 0.1099], ["Si", 0.3333, 0.3333, 0.1099], ["Si", 0.5, 0.6667, 0.1099], ["Si", 0.5, 0.1667, 0.1099], ["Si", 0.6667, 0.5, 0.1099], ["Si", 0.8333, 0.8333, 0.1099], ["Si", 0.6667, 1.0, 0.1099], ["Si", 0.8333, 0.3333, 0.1099], ["Si", 0.0, 0.6667, 0.1099], ["Si", 0.0, 0.1667, 0.1099], ["C", 0.1667, 0.6667, 0.1237], ["C", 0.3333, 0.0, 0.1237], ["C", 0.1667, 0.1667, 0.1237], ["C", 0.3333, 0.5, 0.1237], ["C", 0.5, 0.8333, 0.1237], ["C", 0.5, 0.3333, 0.1237], ["C", 0.6667, 0.6667, 0.1237], ["C", 0.8333, 0.0, 0.1237], ["C", 0.6667, 0.1667, 0.1237], ["C", 0.8333, 0.5, 0.1237], ["C", 0.0, 0.8333, 0.1237], ["C", 0.0, 0.3333, 0.1237], ["Si", 0.1667, 0.6667, 0.1649], ["Si", 0.3333, 0.0, 0.1649], ["Si", 0.1667, 0.1667, 0.1649], ["Si", 0.3333, 0.5, 0.1649], ["Si", 0.5, 0.8333, 0.1649], ["Si", 0.5, 0.3333, 0.1649], ["Si", 0.6667, 0.6667, 0.1649], ["Si", 0.8333, 0.0, 0.1649], ["Si", 0.6667, 0.1667, 0.1649], ["Si", 0.8333, 0.5, 0.1649], ["Si", 0.0, 0.8333, 0.1649], ["Si", 0.0, 0.3333, 0.1649], ["C", 1.0, 0.5, 0.1785], ["C", 0.1667, 0.8333, 0.1785], ["C", 0.0, 0.0, 0.1785], ["C", 0.1667, 0.3333, 0.1785], ["C", 0.3333, 0.6667, 0.1785], ["C", 0.3333, 0.1667, 0.1785], ["C", 0.5, 0.5, 0.1785], ["C", 0.6667, 0.8333, 0.1785], ["C", 0.5, 1.0, 0.1785], ["C", 0.6667, 0.3333, 0.1785], ["C", 0.8333, 0.6667, 0.1785], ["C", 0.8333, 0.1667, 0.1785], ["Si", 1.0, 0.5, 0.2198], ["Si", 0.1667, 0.8333, 0.2198], ["Si", 0.0, 0.0, 0.2198], ["Si", 0.1667, 0.3333, 0.2198], ["Si", 0.3333, 0.6667, 0.2198], ["Si", 0.3333, 0.1667, 0.2198], ["Si", 0.5, 0.5, 0.2198], ["Si", 0.6667, 0.8333, 0.2198], ["Si", 0.5, 1.0, 0.2198], ["Si", 0.6667, 0.3333, 0.2198], ["Si", 0.8333, 0.6667, 0.2198], ["Si", 0.8333, 0.1667, 0.2198], ["C", 0.1667, 0.6667, 0.2336], ["C", 0.3333, 0.0, 0.2336], ["C", 0.1667, 0.1667, 0.2336], ["C", 0.3333, 0.5, 0.2336], ["C", 0.5, 0.8333, 0.2336], ["C", 0.5, 0.3333, 0.2336], ["C", 0.6667, 0.6667, 0.2336], ["C", 0.8333, 0.0, 0.2336], ["C", 0.6667, 0.1667, 0.2336], ["C", 0.8333, 0.5, 0.2336], ["C", 0.0, 0.8333, 0.2336], ["C", 0.0, 0.3333, 0.2336], ["H", 0.1667, 0.6667, 0.2569], ["H", 0.3333, 0.0, 0.2569], ["H", 0.1667, 0.1667, 0.2569], ["H", 0.3333, 0.5, 0.2569], ["H", 0.5, 0.8333, 0.2569], ["H", 0.5, 0.3333, 0.2569], ["H", 0.6667, 0.6667, 0.2569], ["H", 0.8333, 0.0, 0.2569], ["H", 0.6667, 0.1667, 0.2569], ["H", 0.8333, 0.5, 0.2569], ["H", 0.0, 0.8333, 0.2569], ["H", 0.0, 0.3333, 0.2569], ["Al", 0.996, 0.6628, 0.9421], ["Al", 0.0606, 0.4652, 0.7673], ["O", 0.0471, 0.3404, 0.7396], ["O", 0.426, 0.2734, 0.7347], ["O", 0.8182, 0.9851, 0.9176], ["O", 0.4979, 0.1548, 0.6836], ["O", 0.2533, 0.3253, 0.77], ["O", 0.7438, 0.5095, 0.7405], ["O", 0.0181, 0.8994, 0.9191], ["O", 0.6635, 0.1602, 0.7416], ["Al", 0.4935, 0.5008, 0.8209], ["Al", 0.0003, 0.347, 0.9471], ["O", 0.3243, 0.8036, 0.8085], ["In", 0.408, 0.8179, 0.927], ["O", 0.8141, 0.3359, 0.6908], ["O", 0.4596, 0.5657, 0.7338], ["Al", 0.706, 0.0306, 0.9427], ["O", 0.3435, 0.6674, 0.9667], ["O", 0.661, 0.3395, 0.6329], ["O", 0.6365, 0.4986, 0.8404], ["O", 0.6138, 0.2815, 0.7948], ["Al", 0.1793, 0.0016, 0.9437], ["O", 0.5526, 0.5124, 0.7846], ["N", 0.6586, 0.4121, 0.9087], ["O", 0.1649, 0.4821, 0.7992], ["O", 0.0201, 0.6975, 0.69], ["O", 0.5114, 0.8571, 0.7454], ["In", 0.6788, 0.1865, 0.6599], ["O", 0.2101, 0.0239, 0.6851], ["O", 0.6569, 0.8566, 0.6351], ["O", 0.2757, 0.3061, 0.6882], ["Al", 0.6561, 0.0052, 0.7254], ["O", 0.1031, 0.0935, 0.7308], ["O", 0.3505, 0.8457, 0.6793], ["O", 0.7292, 0.8599, 0.8032], ["N", 0.8291, 0.6614, 0.9585], ["O", 0.5579, 0.8567, 0.8881], ["Al", 0.6075, 0.4946, 0.8792], ["O", 0.6282, 0.4864, 0.6863], ["N", 0.9746, 0.9893, 0.6357], ["In", 0.9037, 0.0478, 0.8259], ["In", 0.0114, 0.3653, 0.8682], ["O", 0.3379, 0.0557, 0.9197], ["O", 0.9598, 0.1253, 0.6845], ["O", 0.1957, 0.5264, 0.6886], ["O", 0.6816, 0.0846, 0.806], ["In", 0.1144, 0.8246, 0.8153], ["O", 0.9405, 0.6971, 0.7824], ["O", 0.8808, 0.8066, 0.7323], ["Al", 0.6586, 0.4887, 0.9441], ["O", 0.5052, 0.492, 0.6333], ["O", 0.4245, 0.1151, 0.8556], ["O", 0.4924, 0.9937, 0.6351], ["Al", 0.8179, 0.9925, 0.6575], ["O", 0.41, 0.4211, 0.8774], ["In", 0.6114, 0.201, 0.8358], ["In", 0.0021, 0.3335, 0.6957], ["O", 0.498, 0.497, 0.9625], ["In", 0.345, 0.6802, 0.7218], ["Al", 0.3044, 0.0063, 0.8816], ["Al", 0.1321, 0.701, 0.8756], ["O", 0.0207, 0.0011, 0.9656], ["O", 0.3502, 0.5986, 0.9171], ["Al", 0.031, 0.9502, 0.8815], ["O", 0.6577, 0.6732, 0.8909], ["O", 0.0107, 0.4995, 0.6345], ["N", 0.1665, 0.3577, 0.961], ["Al", 0.6632, 0.4943, 0.6494], ["In", 0.4313, 0.6342, 0.8758], ["N", 0.0805, 0.2475, 0.845], ["In", 0.9687, 0.8109, 0.6598], ["In", 0.9659, 0.6583, 0.7334], ["O", 0.848, 0.186, 0.9643], ["O", 0.301, 0.8364, 0.8905], ["O", 0.4335, 0.6338, 0.8276], ["In", 0.1561, 0.158, 0.6554], ["O", 0.823, 0.1475, 0.6348], ["O", 0.657, 0.9912, 0.684], ["Al", 0.7557, 0.3124, 0.9017], ["Al", 0.0817, 0.2105, 0.7545], ["O", 0.3275, 0.1477, 0.9653], ["O", 0.3304, 0.3322, 0.8238], ["In", 0.7471, 0.5006, 0.7886], ["Al", 0.2413, 0.6263, 0.8253], ["Al", 0.9251, 0.9823, 0.7132], ["O", 0.0456, 0.9681, 0.8058], ["O", 0.3526, 0.679, 0.6347], ["Al", 0.5021, 0.8398, 0.6601], ["O", 0.0221, 0.6308, 0.9066], ["N", 0.6945, 0.8632, 0.9622], ["Al", 0.2622, 0.2699, 0.8597], ["O", 0.3311, 0.1427, 0.6341], ["O", 0.8724, 0.9259, 0.8646], ["In", 0.8775, 0.8599, 0.7752], ["O", 0.9952, 0.5057, 0.9633], ["O", 0.789, 0.3032, 0.8636], ["N", 0.8177, 0.6481, 0.6346], ["O", 0.6511, 0.1447, 0.9195], ["Al", 0.7231, 0.8614, 0.889], ["O", 0.881, 0.3933, 0.7783], ["O", 0.1767, 0.8463, 0.6351], ["O", 0.634, 0.3242, 0.9641], ["Al", 0.3478, 0.0109, 0.6631], ["Al", 0.2772, 0.172, 0.711], ["In", 0.3556, 0.4973, 0.6639], ["Al", 0.3387, 0.5135, 0.9493], ["Al", 0.7233, 0.219, 0.7775], ["O", 0.118, 0.8649, 0.864], ["Al", 0.1701, 0.3157, 0.8066], ["O", 0.8161, 0.011, 0.7379], ["O", 0.9991, 0.1806, 0.7885], ["In", 0.6573, 0.6645, 0.7098], ["In", 0.1552, 0.6633, 0.6613], ["In", 0.6297, 0.3182, 0.7155], ["O", 0.197, 0.1133, 0.8806], ["Al", 0.5046, 0.1477, 0.9409], ["O", 0.4967, 0.6983, 0.6842], ["O", 0.9367, 0.3395, 0.9117], ["N", 0.51, 0.9934, 0.9606], ["O", 0.0782, 0.6414, 0.8364], ["Al", 0.8602, 0.8775, 0.9439], ["O", 0.2098, 0.5698, 0.8648], ["O", 0.1478, 0.8253, 0.9623], ["O", 0.818, 0.8562, 0.6842], ["Al", 0.4286, 0.417, 0.7559], ["O", 0.1426, 0.6284, 0.7462], ["O", 0.1854, 0.3468, 0.634], ["In", 0.5343, 0.8591, 0.794]]}, "definitions": "The barrier for holes is the channel's valence edge less the insulator's, and that for electrons is the insulator's conduction edge less the channel's. By our own rule, the glass's valence edge passes over one filled level for every 20 anions, which in oxides usually puts it 0.2 to 0.7 eV under the highest, and with nitrogen can put it further. Its conduction edge passes over up to as many empty levels that are spread over fewer than ten atoms.", "run_times": ["r²SCAN and HSE06 on the channel's crystal (8 atoms): 8 s on 16 vCPUs (Intel Xeon).", "melt, quench and vibrations of the glass with PET-MAD, 6 runs (122 atoms): 2,618 to 3,286 s each on 4 vCPUs (AMD EPYC).", "r²SCAN relaxation of the glass in the DFT code, 6 runs (122 atoms): 115 to 211 s each on 16 vCPUs (AMD EPYC, Intel Xeon).", "levels of the glass in the DFT code, once with HSE06 and twice with dielectric-dependent PBE0, 6 runs (122 atoms): 217 to 727 s each on 16 vCPUs (AMD EPYC, Intel Xeon).", "melt and quench of the insulator on the channel with PET-MAD, 10 runs (296 atoms): 1,375 to 2,156 s each on 16 vCPUs (AMD EPYC).", "r²SCAN relaxation of the stack in the DFT code, 10 runs (392 atoms): 170 to 705 s each on 16 vCPUs (AMD EPYC, Intel Xeon)."]}